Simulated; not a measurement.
{"formula": "YZrPSe", "space_group": "R3m", "property": "relaxed structure and formation energy", "method": {"name": "r²SCAN", "program": "dft", "known_error": "On compounds other than oxides and halides in our tests, it missed measured formation enthalpies by 0.06 eV per atom and volumes by 1.6% on average. Its competing phases and elements may have used any of our builds. Put on one zero, their energies agreed within 0.13 meV per atom in nine of ten, but about one magnetic run in fifty ended in another state."}, "notes": ["A learned potential took the relaxation's first steps, and DFT finished it. No distortion of lower symmetry was looked for, except any that an order of spins or orbitals brings, so the crystal may be unstable against one.", "The hull is built from a list of measured and predicted phases of these elements, in the same method. Most of those were relaxed by a learned potential and then loosely by DFT, which in a few left the potential's cell as it was.", "In our tests the cohesive energies of 22 transition metals missed by 0.4 eV per atom on average, and a compound carries its elements' errors in proportion.", "The states at the Fermi level are averaged over about 0.1 eV.", "Our list of phases has no other structure of this formula, so none was compared."], "values": {"formation_energy_eV_per_atom": -1.734, "energy_above_hull_meV_per_atom": 100, "cohesive_energy_eV_per_atom": 5.67, "band_gap_eV": 0.0, "states_at_fermi_level_per_eV_per_atom": 0.27, "unenhanced_sommerfeld_coefficient_mJ_per_K2_per_mol_of_atoms": 0.64, "density_g_per_cm3": 5.6, "volume_Å3_per_atom": 21.49, "magnetic_order": "none", "dimensions_of_bonding": 3, "is_polar": true, "nearest_neighbours_Å": {"Zr–P": 2.59, "Y–P": 2.73, "Zr–Se": 2.85}, "neighbours": {"Y": "3 P at 2.73 Å, 3 Se at 2.99 Å and 3 Zr at 3.68 Å [YP₃Se₃ trigonal prism]", "Zr": "3 P at 2.59 Å, 3 Se at 2.85 Å and 3 Y at 3.68 Å [ZrP₃Se₃ octahedron, angles 84 to 96°]", "P": "3 Zr at 2.59 Å and 3 Y at 2.73 Å", "Se": "3 Zr at 2.85 Å and 3 Y at 2.99 Å"}, "shortest_distances_of_other_pairs_Å": {"Y–Y": 3.83, "Zr–Zr": 3.83}, "lowest_mixture_of_other_formulas": [{"formula": "Y5PSe5", "space_group": "C2/m", "share_of_atoms": 0.55, "formation_energy_eV_per_atom": -2.137, "structure_is_by_analogy": true}, {"formula": "Zr3P2", "space_group": "Pnma", "share_of_atoms": 0.25, "formation_energy_eV_per_atom": -1.387, "structure_is_by_analogy": true}, {"formula": "ZrP", "space_group": "P6_3/mmc", "share_of_atoms": 0.2, "formation_energy_eV_per_atom": -1.557, "structure_is_from": "the Materials Project"}], "energy_above_that_mixture_meV_per_atom": 100}, "structure": {"cell": {"a": 3.831, "c": 20.298}, "sites": [["Y", "3a", 0, 0, 0], ["Zr", "3a", 0, 0, 0.1883], ["P", "3a", 0, 0, 0.5878], ["Se", "3a", 0, 0, 0.7662]], "relaxed_in": "r²SCAN", "before_relaxation": {"source": "a calculated one from the Alexandria database", "space_group": "R3m", "cell": {"a": 3.832, "c": 20.405}, "sites": [["Y", "3a", 0, 0, 0], ["Zr", "3a", 0, 0, 0.188], ["P", "3a", 0, 0, 0.5882], ["Se", "3a", 0, 0, 0.766]]}}, "notes_on_the_results": {"notes": ["Through its 3 P and 3 Se, Y shares a face with 1 Zr, edges with 6 Y and 3 Zr, and corners with 9 Zr. Through its 3 P and 3 Se, Zr shares a face with 1 Y, edges with 3 Y and 6 Zr, and corners with 9 Y.", "The formation energy is relative to hcp Y (ferromagnetic in r²SCAN, unlike the real metal; the moments lower that metal by about 40 meV per Y atom), ω-Zr (lower in r²SCAN than its usual form), black P (measured enthalpies usually start from red P or else from white P, which lies higher) and trigonal Se.", "No lower state came from starting with parallel or opposed spins.", "It has no gap, as the valence and conduction bands overlap, by at least 0.47 eV."]}, "run_times": {"relaxation_and_ground_state": ["The learned potential PET-MAD, first guess at the structure, which DFT may not use (4 atoms): 16 s on 4 vCPUs (AMD EPYC).", "r²SCAN single point, 8 runs: from 7 s (4 atoms, 400 k-points, light settings) to 43 s (8 atoms, 200 k-points, spin-polarised, light settings) on 4 vCPUs (Intel Xeon), summing to 2.8 min.", "r²SCAN relaxation (4 atoms, 500 k-points, 5 steps): 19 s on 4 vCPUs (Intel Xeon).", "r²SCAN relaxation (4 atoms, 2,916 k-points, 5 steps): 24 s on 16 vCPUs (Intel Xeon).", "r²SCAN single point with band energies, 3 runs (4 atoms, 500 k-points): from 11 s (bands at 30 k-points) to 22 s (bands at 300 k-points) on 4 vCPUs (Intel Xeon), summing to 47 s.", "r²SCAN single point with band energies (4 atoms, 500 k-points, bands at 970 k-points): 33 s on 16 vCPUs (Intel Xeon).", "Together these used 32 vCPU-minutes."]}}